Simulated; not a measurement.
{"formula": "Nb4CuInC2", "space_group": "P-6m2", "property": "relaxed structure and formation energy", "method": {"name": "r²SCAN", "program": "dft", "known_error": "On alloys and other crystals with few anions or none in our tests, it missed measured formation enthalpies by 0.05 eV per atom and volumes by 1.5% on average. Its competing phases and elements may have used any of our builds. Put on one zero, their energies agreed within 0.13 meV per atom in nine of ten, but about one magnetic run in fifty ended in another state."}, "notes": ["A learned potential took the relaxation's first steps, and DFT finished it. No distortion of lower symmetry was looked for, except any that an order of spins or orbitals brings, so the crystal may be unstable against one.", "The hull is built from a list of measured and predicted phases of these elements, in the same method. Most of those were relaxed by a learned potential and then loosely by DFT, which in a few left the potential's cell as it was.", "In our tests the cohesive energies of 22 transition metals missed by 0.4 eV per atom on average, and a compound carries its elements' errors in proportion.", "The states at the Fermi level are averaged over about 0.1 eV.", "A label such as Nb1 counts that element's sites, in the structure's order.", "Our list of phases has no other structure of this formula, so none was compared."], "values": {"formation_energy_eV_per_atom": -0.397, "energy_above_hull_meV_per_atom": 87, "cohesive_energy_eV_per_atom": 6.3, "band_gap_eV": 0.0, "states_at_fermi_level_per_eV_per_atom": 0.43, "unenhanced_sommerfeld_coefficient_mJ_per_K2_per_mol_of_atoms": 1.0, "density_g_per_cm3": 8.03, "volume_Å3_per_atom": 14.84, "magnetic_order": "none", "dimensions_of_bonding": 3, "is_polar": false, "nearest_neighbours_Å": {"Nb–C": 2.18, "Nb–Cu": 2.72, "Nb–In": 3.04}, "neighbours": {"Nb1": "3 C at 2.20 Å, 9 Nb (3 at 3.02 and 6 at 3.16 Å) and 3 In at 3.04 Å", "Nb2": "3 C at 2.18 Å, 3 Cu at 2.72 Å and 9 Nb (3 at 3.02 and 6 at 3.16 Å)", "Cu": "6 Nb at 2.72 Å and 6 Cu at 3.16 Å [distorted anticuboctahedron]", "In": "6 Nb at 3.04 Å and 6 In at 3.16 Å [anticuboctahedron]", "C": "6 Nb (3 at 2.18 and 3 at 2.20 Å) [CNb₆ octahedron]"}, "lowest_mixture_of_other_formulas": [{"formula": "Nb2InC", "space_group": "P6_3/mmc", "share_of_atoms": 0.5, "formation_energy_eV_per_atom": -0.525, "structure_is_from": "the Materials Project"}, {"formula": "Nb2C", "space_group": "Pnma", "share_of_atoms": 0.375, "formation_energy_eV_per_atom": -0.591, "structure_is_from": "the Materials Project"}, {"formula": "Cu", "share_of_atoms": 0.125}], "energy_above_that_mixture_meV_per_atom": 87}, "structure": {"cell": {"a": 3.163, "c": 13.7}, "sites": [["Nb", "2g", 0, 0, 0.323], ["Nb", "2h", "1/3", "2/3", 0.1475], ["Cu", "1a", 0, 0, 0], ["In", "1d", "1/3", "2/3", 0.5], ["C", "2i", "2/3", "1/3", 0.2339]], "relaxed_in": "r²SCAN", "before_relaxation": {"source": "a calculated one from the Open Quantum Materials Database", "space_group": "P-6m2", "cell": {"a": 3.18, "c": 13.776}, "sites": [["Nb", "2g", 0, 0, 0.3235], ["Nb", "2h", "1/3", "2/3", 0.1485], ["Cu", "1a", 0, 0, 0], ["In", "1d", "1/3", "2/3", 0.5], ["C", "2i", "2/3", "1/3", 0.2349]]}}, "notes_on_the_results": {"notes": ["Through its 3 C, each Nb shares edges with 3 Nb, and corners with 9 Nb (Nb–C–Nb 92 to 179°). That count leaves out Cu and In.", "The formation energy is relative to bcc Nb, fcc Cu, tetragonal In and graphite.", "No lower state came from starting with parallel spins."]}, "run_times": {"relaxation_and_ground_state": ["The learned potential PET-MAD, first guess at the structure, which DFT may not use (8 atoms): 7 s on 4 vCPUs (AMD EPYC).", "r²SCAN single point, 5 runs (8 atoms): from 11 s (363 k-points, light settings) to 23 s (1,024 k-points) on 4 vCPUs (Intel Xeon), summing to 77 s.", "r²SCAN relaxation (8 atoms, 432 k-points, 5 steps): 19 s on 4 vCPUs (Intel Xeon).", "r²SCAN single point with band energies (8 atoms, 441 k-points, bands at 164 k-points): 28 s on 4 vCPUs (Intel Xeon).", "Together these used 8.7 vCPU-minutes."]}}